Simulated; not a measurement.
{"formula": "Pr2Ru2O7", "space_group": "Fd-3m", "property": "vacancy", "of": {"defect": "Ru vacancy", "ends_as": "Pr on Ru's site beside a vacancy of Pr", "charge": 0}, "method": {"name": "r²SCAN supercell, relaxed in a fixed cell", "program": "our DFT code", "known_error": "In 25 pure metals the vacancy's energy was 0.3 eV from the measured one on average and up to 1.1 eV off, and five vacancies other than O's in compounds with a gap were 0.2 to 1.1 eV too low; no alloy or metallic compound was checked, and of magnetic compounds only two oxides, whose O vacancies were 0.3 and 0.9 eV too high."}, "notes": ["It is in an antiferromagnetic supercell of 88 atoms that repeats every 10.4 Å.", "The 4f electrons of Pr are held in the core, so a vacancy's electrons or holes can't change their number here. If they do in the real crystal, the vacancy takes less energy.", "Only the neutral defect was calculated, though in a crystal with a gap a charged one may cost less.", "The remaining notes are on the crystal's structure and ground state.", "Pr is calculated as trivalent, with its 4f electrons held in the core, so their moment and levels are left out. Its PAW file is pslibrary's, regenerated with an added f projector that was set by agreement with VASP.", "Pr's filled 4f level can really lie above the anions' bands, and narrow the gap greatly.", "r²SCAN can choose the wrong magnetic order, or give one to a crystal that really has none."], "caution": "Some of these results are doubtful; see the notes after them.", "structure": {"origin_choice": 2, "cell": {"a": 10.439}, "sites": [["Pr", "16c", 0, 0, 0], ["Ru", "16d", 0.5, 0.5, 0.5], ["O", "8a", 0.125, 0.125, 0.125], ["O", "48f", 0.4207, 0.125, 0.125]], "relaxed_in": "r²SCAN", "starting_structure": "a calculated one from the Materials Project"}, "values": {"formation_energy_with_its_atom_put_in_its_element_eV": 3.08, "the_same_with_no_atom_moved_eV": 6.56, "element_as": "hcp Ru (space group P6_3/mmc)", "change_of_net_moment_without_4f_moments_muB": 2.0}, "ground_state": {"method": "r²SCAN", "program": "our DFT code", "energy_above_hull_meV_per_atom": 12, "magnetic_order_without_4f_moments": "antiferromagnetic", "kind_of_order_is_decided_in_this_method": false}, "notes_on_the_results": {"notes": ["Relaxing moves the nearest atoms: 6 O by 0.28 Å outwards on average. One Pr atom moves into the empty site and leaves its own, so the defect is an antisite beside a vacancy of Pr. The distances that shorten by 0.4 Å or more, to under 3.6 Å, are 2 O–Pr from 4.19 to 2.31 Å and 2 O–Pr from 5.35 to 2.34 Å.", "The crystal's gap in r²SCAN is 0.13 eV, and the vacancy leaves no level deep in it, and no free electrons or holes.", "A learned potential (PET-OMat) gave DFT its first guess, and found no other low minimum by pushing the atoms around this vacancy. Nine further starting structures for DFT had a new bond or two between the vacancy's anions, or one anion moved into the empty site. Those gave no clearly lower form. The potential also relaxed nearby atoms of other elements into the empty site. Only its lowest result was a further starting structure for DFT, with one Pr moved in from 3.7 Å away. That led to the lowest form. No run began with a new bond between the anions around the site that the Pr left, which might lower the form with the moved Pr. A form with the site still empty could persist behind a barrier, which wasn't calculated. Such a search can miss a still lower form. Also relaxed: the same site from its first guess, 0.58 eV higher (its largest move is O's 0.21 Å); the same site from a starting structure with bonded anions, 3.60 eV higher (its largest move is O's 1.36 Å and its shortest new contact is O–O at 1.45 Å); the same site from a starting structure with bonded anions, 3.72 eV higher (its largest move is O's 0.63 Å and its shortest new contact is O–O at 1.49 Å); the same site from a starting structure with bonded anions, 6.46 eV higher; the same site from a starting structure with bonded anions, 7.36 eV higher. Part of that comparison is only on the relaxation's coarser k-points.", "The crystal lies above a mixture that has elemental Ru, so Ru's chemical potential in it may be above the element's, which would raise the energy by as much.", "The remaining notes are on the crystal's structure and ground state.", "The magnetic order is undecided, since the states that were compared may fill their orbitals differently.", "In its magnetic order, a distortion shifts atoms by up to 0.02 Å, which is averaged out in the structure that is given.", "Without a U, the gap in r²SCAN of a compound with moments on an open d shell can be several times too narrow.", "The ground state leaves out spin–orbit coupling, which is strong on Ru, and can change or remove the moments, and with them the order and any gap."]}, "run_times": {"this_property": ["The learned potential PET-OMat, relaxations of a supercell with a vacancy (87 atoms, 1 defect position): 58 s on 16 vCPUs (AMD EPYC).", "Our DFT code, r²SCAN relaxation in a fixed cell, 10 runs (87 atoms, 3×3×3 k-mesh, spin-polarised): from 3.3 min (7 steps) to 21 min (28 steps) on 16 vCPUs (AMD EPYC), summing to 2.0 h.", "Our DFT code, r²SCAN single point, 11 runs (spin-polarised): from 29 s (44 atoms, 54 k-points) to 3.8 min (87 atoms, 3×3×3 k-mesh) on 16 vCPUs (AMD EPYC), summing to 28 min.", "Our DFT code, r²SCAN relaxation in a fixed cell, 2 runs (3×3×3 k-mesh, spin-polarised, 7 steps): 5.1 min (88 atoms) and 8.0 min (87 atoms) on 16 vCPUs (Intel Xeon).", "Our DFT code, r²SCAN single point, 3 runs (87 atoms, spin-polarised): from 4.2 min (36 k-points) to 6.1 min (3×3×3 k-mesh) on 16 vCPUs (Intel Xeon), summing to 16 min.", "Together these used 48 vCPU-hours.", "Its runs, timed or not, include those on the perfect crystal, but not any shared ones behind its element's energy.", "Besides those, the learned potential PET-OMat, relaxations with an atom of another element moved into the empty site: 17 min on 16 vCPUs (AMD EPYC), for 64 vacancies at once."]}}